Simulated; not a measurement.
{"formula": "CdZn3S4", "space_group": "P-43m", "property": "lattice thermal conductivity", "of": {"temperature_K": 300}, "method": {"name": "the phonons' Boltzmann equation with three-phonon, four-phonon and isotope scattering, and wave-like tunnelling between branches, on forces from r²SCAN", "program": "The DFT code, phono3py 4.13 and FourPhonon 1.3, with our own scripts for the force constants", "known_error": "In our test of r²SCAN near 300 K on 44 crystals that are bonded in three dimensions, it lay typically 13% above single crystals' measured values and 50% above polycrystals', and one in ten was off by a factor of 2."}, "notes": ["Cd and Zn are ordered here on sites with like surroundings, over which a real sample may mix them at random. The conductivity is the ordered model's. Scattering by disorder is left out, so the disordered alloy's may be several times lower, above all where it mixes unlike masses.", "The conductivity is a mean over directions, for the perfect lattice as it is at 0 K, whether or not that survives to this temperature.", "The force constants were fitted to the forces in 78 randomly displaced supercells, with Born charges found by perturbation theory with r²SCAN.", "The strongest bonds set the cubic forces' share, which says little of a loosely held atom.", "The carriers' medians are weighted by the heat that each mode carries, and that of the free path needn't be the product of the other two. These medians follow whichever modes still carry the heat, so more scattering can raise them.", "Branches are counted from the lowest at each wavevector.", "The phonons' mesh has 1,331 wavevectors, and a listed mode's share of the heat is that of all its equivalent wavevectors together. The modes nearest Γ also stand for the longer waves that the mesh misses, so their shares, and those of the lowest frequencies, depend on the mesh. The four-phonon rates are sampled at random, so the lifetime and share of a mode that is scattered mostly that way can be far off.", "Tunnelling between branches is in the conductivity, and is left out of the shares of the heat and of the medians.", "The grains' walls are taken to scatter every phonon.", "Wavevectors q are in the reciprocal axes of the conventional cell.", "The remaining notes are on the crystal's structure and ground state.", "The gap in r²SCAN is typically 20 to 30% too narrow, by our tests."], "values": {"conductivity_W_per_m_K": 15, "isotopically_pure_conductivity_W_per_m_K": 16, "conductivity_in_100_nm_grains_W_per_m_K": 5.6, "frequency_below_which_heat_is_carried_in_100_nm_grains_cm-1": {"50%": 58, "90%": 138}, "percent_of_heat_by_the_lowest_three_branches_in_100_nm_grains": 64, "lattice_thermal_diffusivity_mm2_per_s": 8.3, "isochoric_heat_capacity_MJ_per_m3_K": 1.8, "heat_carriers": {"median_free_path_nm": 230, "median_speed_km_per_s": 2.6, "median_lifetime_ps": 85, "percent_of_heat_capacity_that_carries_half_the_heat": 0.7}, "frequency_below_which_heat_is_carried_cm-1": {"50%": 40, "90%": 90}, "percent_of_heat_by_frequency_cm-1": {"0 to 20": 13, "20 to 40": 37, "40 to 60": 29, "60 to 80": 8, "80 to 100": 4, "100 to 120": 2, "120 to 140": 4, "over 140": 3}, "percent_of_heat_by_branch": {"1": 31, "2": 26, "3": 27, "4": 1, "5": 1, "6": 2, "7 to 24": 11}, "modes_that_carry_the_most_heat": [{"branch": 3, "at": "q = (1/11, 1/11, 0)", "equivalent_wavevectors": 12, "frequency_cm-1": 40, "speed_km_per_s": 4.8, "lifetime_ps": 180, "percent_of_heat": 9.9}, {"branch": 3, "at": "q = (1/11, 0, 0)", "equivalent_wavevectors": 6, "frequency_cm-1": 26, "speed_km_per_s": 4.7, "lifetime_ps": 240, "percent_of_heat": 7.1}, {"branch": 2, "at": "q = (1/11, 0, 0)", "equivalent_wavevectors": 6, "frequency_cm-1": 16, "speed_km_per_s": 2.8, "lifetime_ps": 460, "percent_of_heat": 5.1}, {"branch": 1, "at": "q = (1/11, 0, 0)", "equivalent_wavevectors": 6, "frequency_cm-1": 16, "speed_km_per_s": 2.8, "lifetime_ps": 460, "percent_of_heat": 5.1}, {"branch": 1, "at": "q = (2/11, 1/11, 0)", "equivalent_wavevectors": 24, "frequency_cm-1": 28, "speed_km_per_s": 2.7, "lifetime_ps": 130, "percent_of_heat": 3.5}, {"branch": 3, "at": "q = (2/11, 1/11, 0)", "equivalent_wavevectors": 24, "frequency_cm-1": 59, "speed_km_per_s": 4.1, "lifetime_ps": 42, "percent_of_heat": 2.6}, {"branch": 2, "at": "q = (2/11, 1/11, 0)", "equivalent_wavevectors": 24, "frequency_cm-1": 37, "speed_km_per_s": 2.6, "lifetime_ps": 96, "percent_of_heat": 2.5}, {"branch": 1, "at": "q = (1/11, 1/11, 0)", "equivalent_wavevectors": 12, "frequency_cm-1": 15, "speed_km_per_s": 1.9, "lifetime_ps": 260, "percent_of_heat": 2.4}], "heat_capacity_weighted_anharmonic_linewidth_percent_of_frequency": 1.5, "cubic_forces_at_classical_thermal_displacements_percent_of_harmonic": 21, "four_phonon_percent_of_heat_carrying_phonons_scattering": 19, "tunnelling_percent_of_conductivity": 1}, "structure": {"cell": {"a": 5.511}, "sites": [["Cd", "1a", 0, 0, 0], ["Zn", "3c", 0, 0.5, 0.5], ["S", "4e", 0.2625, 0.2625, 0.2625]], "relaxed_in": "r²SCAN", "starting_structure": "a calculated one from the Materials Project"}, "ground_state": {"method": "r²SCAN", "program": "dft", "energy_above_hull_meV_per_atom": 18, "magnetic_order": "none"}, "notes_on_the_results": {"notes": ["The conductivity would be 24% higher without four-phonon scattering, and unchanged in the relaxation-time approximation.", "Our own correction for the longest sound waves, which phono3py's mesh samples poorly, gives 14% of the conductivity.", "Tunnelling isn't calculated again for the mean values without four-phonon scattering, with one isotope of each element and in grains, but is held at 0.18 W/(m K).", "By the fitted force constants, the lowest optical mode at Γ is 72 cm⁻¹, with 49% of its kinetic energy on Cd, 35% on Zn and 15% on S; and the lowest mode of the waves that double the cell, at R, is 54 cm⁻¹, with 69% of its kinetic energy on Cd, 17% on S and 14% on Zn.", "A separate calculation of its harmonic spectrum, by frozen waves, found no imaginary mode at its own wavevectors."]}, "run_times": {"this_property": ["Drawing of randomly displaced supercells: 1 s on 4 vCPUs (AMD EPYC).", "r²SCAN single point, 48 runs: from 8 s (40 atoms, 9 k-points) to 18 s (40 atoms, 18 k-points) on 16 vCPUs, summing to 9.6 min.", "r²SCAN single point, 34 runs: from 12 s (24 atoms, 9 k-points) to 55 s (32 atoms, 12 k-points) on 4 vCPUs (AMD EPYC), summing to 14 min.", "r²SCAN DFPT permittivity and Born charges with their ground state (8 atoms, 5×5×5 k-mesh, further k-points of its own for the field's response): 21 s on 4 vCPUs (AMD EPYC).", "phono3py and FourPhonon, phonon Boltzmann transport with three-phonon scattering and randomly sampled four-phonon processes, after a fit of force constants to given forces (8 atoms, 1,331 three-phonon q-points): 66 s on 16 vCPUs (AMD EPYC).", "Together these used 3.8 vCPU-hours."]}}